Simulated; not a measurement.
{"formula": "CaRh3Si7", "space_group": "R-3c", "property": "optical response and colour of a metal", "method": {"name": "r²SCAN", "program": "dft", "known_error": "In our tests on 21 metals, its reflectance near 633 nm missed the measured one by 4 percentage points in the median, but by 19 to 28 in copper, TiN and AuAl₂, and in an earlier test by 38 in VN."}, "notes": ["The spectrum is that of independent particles, without local fields or spin–orbit coupling. The free electrons' damping isn't calculated, but taken as 0.1 eV. The transitions between bands are smeared by 0.1 eV, and their lifetimes, which would smooth peaks and dips, are left out.", "A reflectance is a flat surface's at normal incidence, and the colour is that of its mirror reflection in daylight. They and ε are means over polarisations. The film is free-standing and has that mean ε, and the sunlight is AM1.5G. The sphere is far smaller than the wavelength, and a value for a range is a mean over photon energy. The dip is the lowest clear local minimum from 390 to 750 nm, and its place is only rough.", "The lowest plasmon is taken as the first energy at which ε₁ rises through zero with an ε₂ under 2, or under 5 if that zero is sharp. The strongest peak of energy loss can lie far higher. Over 8 eV ε₁ often grazes zero, so the plasmon can be many eV wide, and another zero could have counted. Its energy hasn't been tested against measurement."], "structure": {"cell": {"a": 7.593, "c": 19.893}, "sites": [["Ca", "6b", 0, 0, 0], ["Rh", "18e", 0.3205, 0, 0.25], ["Si", "6a", 0, 0, 0.25], ["Si", "36f", 0.0122, 0.2012, 0.1372]], "relaxed_in": "r²SCAN", "starting_structure": "a calculated one from the Alexandria database"}, "values": {"unscreened_plasma_energy_of_free_electrons_eV": 2.73, "least_unscreened_plasma_energy_over_polarisations_eV": 2.32, "polarisation_of_plasmon_and_onset": "across c", "lowest_plasmon_eV": 19.03, "interband_onset_eV": null, "reflectance_percent": {"450 nm": 51, "550 nm": 44, "633 nm": 46, "650 nm": 48}, "permittivity_at_633_nm": {"ε1": 8.6, "ε2": 18}, "dip_in_reflectance": {"wavelength_nm": 570, "reflectance_percent": 43}, "interband_ε2": {"0.5 eV": 31, "0.75 eV": 12, "1 eV": 14, "1.25 eV": 16, "1.5 eV": 21, "2 eV": 16, "3 eV": 21, "5 eV": 15}, "colour_CIELAB": {"L*": 73, "a*": 3, "b*": -6, "C*": 7}, "sunlight_absorbed_by_an_opaque_piece_percent": 52, "daylight_through_a_10_nm_film_percent": 27, "width_of_hyperbolic_range_eV": 0.0, "absorption_of_a_small_sphere_in_water_um2_per_um3": {"400 to 700 nm": 8.9, "700 to 1350 nm": 3.6}, "mean_interband_ε2_from_800_to_2500_nm": 17}, "ground_state": {"method": "r²SCAN", "program": "dft", "energy_above_hull_meV_per_atom": 15, "magnetic_order": "none"}, "notes_on_the_results": {"notes": ["The free electrons' plasma energy is 2.73 eV (2.9 across c and 2.3 along c). The plasmon is given for light polarised across c, where the crystal conducts best. That polarisation's ε₁ first rises through zero at 0.75 eV, but with an ε₂ of 16 that is too damped to count as a plasmon. The lowest zero that is sharp, or has little loss, is the plasmon at 19.03 eV.", "Up to 8 eV, the mean ε₂ of the transitions between bands has local peaks of 22 at 1.6 eV and 23 at 2.8 eV. For light polarised across c, the ε₂ of the transitions between bands is already over 1 at 0.3 eV, the lowest energy that is looked at, so no onset is given. A clear window, in which it stays under 1 just above the plasmon, is looked for only where the plasmon lies under 5 eV.", "The absorption of a small sphere of it in water has no strong, clear peak between 0.5 and 5 eV, but rises to 36 μm² per μm³ by 5 eV. The sphere's plasmon needs ε₁ near −3.5 and a small ε₂.", "From 4.11 eV to 4.68 eV, ε₁ is negative for one polarisation and positive for another, and that is the widest of several such stretches. But to count as hyperbolic it has to be larger in size than ε₂ in both, and no such range is 0.05 eV wide. Within that stretch it comes nearest at 4.44 eV, where ε is 3.6 + 15i across c and −1.2 + 13i along c."]}, "run_times": {"this_property": ["r²SCAN single point with independent-particle optics (22 atoms, 6×6×6 k-mesh, 231 bands, k·p interpolation between the k-points): 44 s on 16 vCPUs (AMD EPYC)."]}}